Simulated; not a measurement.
{"formula": "Ca3Al3NbSi2O14", "space_group": "P321", "property": "point defect", "of": {"defect": "Pr on Ca's site"}, "method": {"name": "HSE06 supercell at one k-point, with the atoms held where r²SCAN left them after a search in PBEsol, and corrected for its size, with the 4f electrons of Pr held in the core, as many as Pr³⁺ has", "program": "VASP 6.6.1, with our DFT code for the band gap and the permittivities, and pydefect 0.10.1 for the correction", "known_error": "This sort of defect wasn't checked systematically, but donors' levels deeper than 0.1 eV were 0.3 eV from measured ones on average, and anion vacancies' 0.5 eV; any level at which the 4f shell of Pr gains or loses an electron is missing, and so is any charge that needs one."}, "notes": ["Charges from +1 to −1 were calculated, in a supercell of 69 atoms whose images lie 9.4 Å apart. There, at one mean-value k-point, away from Γ, VASP relaxed ten defect structures with PBEsol, and then, with r²SCAN, the best at each charge that the defect held. A relaxation stops, often at its first step in the second functional, once it is predicted to gain under 4 meV more in the first or 8 meV in the second, and that gain is counted. One that runs out of steps may have up to 50 meV left. The size correction (after Kumagai and Oba) uses a static permittivity of 14.0 to 17.0 by axis.", "Only the nearest neighbours are listed, so longer bonds may be left out.", "In such a compound of Nb, HSE06's gap may be too wide as well as too narrow, and the levels' depths err with it.", "The remaining notes are on the crystal's structure and ground state.", "In a wide-gap oxide of Ti, V, Nb, Ta, Mo or W, the gap in r²SCAN is typically 0 to 15% below the measured edge of absorption, by our tests."], "caution": "Some of these results are doubtful; see the notes after them.", "values": {"host_band_gap_eV": 5.59, "stable_charges": [1, 0], "further_charges_may_be_stable": true, "transition_levels": [{"charges": "+1/0", "above_valence_band_eV": 4.63, "below_conduction_band_eV": 0.97}]}, "structure": {"cell": {"a": 8.011, "c": 4.911}, "sites": [["Ca", "3e", 0.4232, 0, 0], ["Al", "3f", 0.7435, 0, 0.5], ["Nb", "1a", 0, 0, 0], ["Si", "2d", "1/3", "2/3", 0.4558], ["O", "2d", "1/3", "2/3", 0.7812], ["O", "6g", 0.0905, 0.2269, 0.7579], ["O", "6g", 0.155, 0.6835, 0.3197]], "relaxed_in": "r²SCAN", "starting_structure": "a calculated one from the Materials Cloud three-dimensional crystals database, as copied in the data set Massive Atomic Diversity"}, "ground_state": {"method": "r²SCAN", "program": "our DFT code", "energy_above_hull_meV_per_atom": 17, "magnetic_order": "none"}, "notes_on_the_results": {"notes": ["VASP then ran HSE06 on two of the defect's structures and on the perfect cell, with the atoms held. Those are the states that were stable in r²SCAN or might become so, and the hybrid hasn't tested any other charge. The valence-band top is the perfect cell's highest level, moved by r²SCAN's step from its k-point to the true top, and the gap of 5.6 eV is HSE06's by our DFT code.", "As the Fermi level rises through the gap, the defect's charge goes from +1 to 0. (+1/0) lies 4.63 eV above the valence-band top and 0.97 eV below the conduction-band bottom. No negative state was found to be stable in the gap (but no starting structure put a second electron into the first one's distortion).", "Counting from the valence-band top, the study from r²SCAN's energies, in the same gap, has (+1/0) at 4.24 eV. That study's energy at a charge of 0 isn't plain r²SCAN's, whose self-interaction tends to spread a carrier. The trapped electron's energy is taken from its orbital, as calculated in the same structure without that carrier.", "At a charge of +1, it has 8 O at 2.38 to 2.79 Å, where Ca had 8 O at 2.36 to 2.84 Å. At a charge of 0, with one unpaired electron and 90% of the atoms' spin on one Nb, it has 8 O at 2.34 to 2.86 Å, where Ca had 8 O at 2.36 to 2.84 Å.", "With self-interaction taken out, the study in r²SCAN traps an electron 1.36 eV from the conduction-band bottom, at a charge of 0. Methods can differ by half an eV or more on such a carrier, even on one structure.", "The 4f electrons of Pr are held in the core, so any band edge, level or trapping that they would bring is left out. At a charge of −1 the extra electrons spread widely from each of the search's usual starting structures that settled in PBEsol, whose conduction band lies too low. So four distorted starting structures were relaxed again at a k-point where that band lies 0.12 eV higher. None gave a settled structure with those electrons localised in the gap. A DX centre isn't ruled out."]}, "run_times": {"this_property": ["Our DFT code, r²SCAN single point (23 atoms, 36 k-points): 12 s on 4 vCPUs (AMD EPYC).", "Our DFT code, HSE06 single point with band energies (23 atoms, 36 k-points, bands at 5 k-points): 79 s on 16 vCPUs (AMD EPYC).", "Our DFT code, r²SCAN single point with band energies (23 atoms, 72 k-points, bands at 4 k-points): 16 s on 4 vCPUs (AMD EPYC).", "Our DFT code, r²SCAN DFPT Γ-point phonons, permittivity and Born charges with their ground state (23 atoms, 36 k-points, further k-points of its own for the field's response): 42 s on 16 vCPUs (AMD EPYC).", "pydefect, finite-size charge corrections, 16 runs: 2 to 3 s each on 4 vCPUs, summing to 35 s.", "Its runs, timed or not, include those on the perfect crystal, and the semilocal search for the defect's structures."]}}